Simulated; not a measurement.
{"material": "amorphous Ge₃₅Si₂₆Se₃₉", "nominal_atomic_percent": {"Ge": 35.0, "Se": 39.0, "Si": 26.0}, "how_its_cells_were_made": "A learned potential (a NEP) cooled 6 melts of about 100 atoms (starting temperature 1200 K) at 0.7 K/ps, under 0.3 GPa, and another, PET-MAD, annealed them. VASP, in r²SCAN+rVV10 without spin, then relaxed each glass's atoms and volume at 0 K. The melts were cooled under a load, which was chosen to bring six trial glasses near their measured densities. So fast a quench leaves more disorder than a real glass has, and the composition may really crystallise or unmix.", "cells": 6, "density": {"method": "The volume that VASP's r²SCAN+rVV10 gave after the learned potential's quench.", "known_error": "It was about 4% under the measured density in 32 chalcogenide glasses and films.", "g_per_cm3": 4.11}, "thermal_conductivity": {"method": "Calculated by the harmonic theory of Allen and Feldman, in r²SCAN+rVV10 without spin, by our plane-wave PAW DFT code. That relaxed each cell's atoms again at its volume, to 0.003 eV/Å, and found its force constants by perturbation theory, at 300 eV and Γ. They were interpolated to 4×4×4 wavevectors, with the long-ranged forces of the Born charges. Those forces are left out in cells 3 and 4, where the filled and empty levels at that k-point, which may be a defect's, lie within 0.5 eV, and the levels there are smeared by 0.05 eV. A mode's diffusivity sums its couplings to the others by the heat flux, and we gave that sum's delta function a Gaussian's standard deviation of 0.53 to 0.56 meV, which is four spacings of the lower half of the modes. The modes have Bose–Einstein statistics, and the structure is frozen at every temperature. Anharmonicity, the long free paths of sound waves, any electrons' heat and a film's interfaces are left out.", "known_error": "It usually reads low, and it failed its check on changes. For about 35 chalcogenide glasses and films at room temperature, it gave a median of about 0.75 of the measured value, and 0.6 to 1.15 for eight in ten. Most bulk selenides read about 0.7, as did Ge₂Sb₂Te₅, the best-measured film, while one laboratory's films and two Te-rich glasses mostly read high. It followed the changes among bulk Ge–Ga–Se glasses, but among like tellurides it did worse than assuming none. Other temperatures are unchecked, and many such glasses soften or crystallise below 600 K.", "numerical_tests": "In tests on about ten chalcogenide cells, another k-point moved the value at 300 K by up to 4%, and the recommended 500 eV by about 1% at most. Leaving out the Born charges' forces lowered it by 2 to 6%. VASP's force constants, with our own sum, gave 7% more in one cell. Twice the atoms moved GeSe₂'s by −1 ± 3%.", "at_300_k_w_per_m_k": 0.223, "its_standard_error_over_the_cells": 0.003, "by_cell_at_300_k_w_per_m_k": {"1": 0.232, "2": 0.233, "3": 0.216, "4": 0.215, "5": 0.225, "6": 0.219}, "thermal_diffusivity_at_300_k_mm2_per_s": 0.152, "by_temperature_w_per_m_k": {"100 K": 0.19, "150 K": 0.208, "200 K": 0.216, "250 K": 0.221, "300 K": 0.223, "400 K": 0.226, "500 K": 0.227, "600 K": 0.228}}, "minimum_thermal_conductivity": {"method": "Cahill and Pohl's formula, for comparison, with the speeds of sound from Voigt's averages of VASP's r²SCAN+rVV10 elastic constants. For those a learned potential proposed how the ions follow a strain.", "known_error": "It reads high. For about 35 chalcogenides, the value at 300 K was a median 1.3 times the measured one, and 1.1 to 2.1 for eight in ten. Such cells' Young's moduli average about 14% under the measured ones, so the speeds are probably a little low.", "longitudinal_and_transverse_speeds_km_per_s": [3.54, 2.03], "at_300_k_w_per_m_k": 0.47, "at_high_temperature_w_per_m_k": 0.49}, "thermodynamics": {"method": "Our harmonic sums over the same r²SCAN+rVV10 modes of our DFT code, at constant volume.", "known_error": "They weren't checked against measurements. They leave out anharmonicity, expansion, the glass transition and the configurational entropy.", "heat_capacity_j_per_g_k": {"100 K": 0.226, "150 K": 0.286, "200 K": 0.321, "250 K": 0.342, "300 K": 0.356, "400 K": 0.371, "500 K": 0.378, "600 K": 0.382}, "vibrational_entropy_at_300_k_j_per_k_and_mole_of_atoms": 33.7, "zero_point_energy_mev_per_atom": 36.9}, "vibrations": {"method": "Our sums over the same harmonic r²SCAN+rVV10 modes and Allen–Feldman diffusivities of our DFT code, with the cells pooled. A participation ratio is 1 where all atoms share a mode's energy equally.", "known_error": "They weren't checked against measurements. In four cells of various glasses, VASP's wavenumbers agreed within about 5 cm⁻¹ (root mean square). So small a cell describes the lowest band poorly, and overstates a localised mode's participation ratio.", "columns": ["per cent of the modes", "their mean diffusivity in mm²/s", "per cent of the conductivity at 300 K", "their mean participation ratio at Γ", "per cent of the infrared intensity at Γ, by the Born charges of cells 1, 2, 5 and 6"], "by_wavenumber_per_cm": {"0 to 50": [7.7, 0.442, 24.5, 0.28, 1.1], "50 to 100": [22.4, 0.253, 40.6, 0.41, 4.8], "100 to 150": [17.3, 0.165, 20.1, 0.41, 5.9], "150 to 200": [10.3, 0.106, 7.4, 0.29, 10.0], "200 to 250": [11.2, 0.052, 3.9, 0.19, 9.6], "250 to 300": [8.3, 0.027, 1.4, 0.12, 11.0], "300 to 350": [3.3, 0.013, 0.3, 0.06, 8.2], "350 to 400": [8.5, 0.024, 1.1, 0.08, 22.9], "400 to 450": [7.0, 0.019, 0.7, 0.07, 19.0], "450 to 500": [3.5, 0.008, 0.1, 0.05, 6.6], "500 to 550": [0.6, 0.001, 0.0, 0.03, 0.8], "550 to 600": [0.1, 0.0, 0.0, 0.02, 0.0]}}, "dielectric_response": {"method": "Perturbation theory in r²SCAN+rVV10 by our DFT code, on one shifted k-point, with the ions' part from the harmonic modes at Γ. One soft mode can dominate that part in a cell, so these are medians over cells 1, 2, 5 and 6.", "known_error": "These weren't checked against measurements, and defect levels in a quenched cell's gap can inflate them. In 99 chalcogenide cells the electronic constant was a median 6% above that of a method in VASP, and the static one 9%. In cells 1, 2, 5 and 6, the program warned that the k-points may be too few for this response.", "electronic_dielectric_constant": 11.0, "static_dielectric_constant": 15.5, "mean_born_charges_e": {"Ge": 0.86, "Se": -1.68, "Si": 1.35}}, "run_times": ["r²SCAN+rVV10 relaxation, perturbation theory with a field and Allen–Feldman sums in our DFT code, 4 runs (100 atoms): 682 to 874 s each on 16 vCPUs (AMD EPYC).", "r²SCAN+rVV10 relaxation, perturbation theory and Allen–Feldman sums in our DFT code, 2 runs (100 atoms): 643 to 690 s each on 16 vCPUs (AMD EPYC)."]}